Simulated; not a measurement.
{"formula": "MgAl11", "space_group": "P6/mmm", "property": "optical response and colour of a metal", "method": {"name": "r²SCAN", "program": "dft", "known_error": "In our tests on 21 metals, its reflectance near 633 nm missed the measured one by 4 percentage points in the median, but by 19 to 28 in copper, TiN and AuAl₂, and in an earlier test by 38 in VN."}, "notes": ["The spectrum is that of independent particles, without local fields or spin–orbit coupling. The free electrons' damping isn't calculated, but taken as 0.1 eV. The transitions between bands are smeared by 0.1 eV, and their lifetimes, which would smooth peaks and dips, are left out.", "A reflectance is a flat surface's at normal incidence, and the colour is that of its mirror reflection in daylight. They and ε are means over polarisations. The film is free-standing and has that mean ε, and the sunlight is AM1.5G. The sphere is far smaller than the wavelength, and a value for a range is a mean over photon energy.", "The lowest plasmon is taken as the first energy at which ε₁ rises through zero with an ε₂ under 2, or under 5 if that zero is sharp. The strongest peak of energy loss can lie far higher. Over 8 eV ε₁ often grazes zero, so the plasmon can be many eV wide, and another zero could have counted. Its energy hasn't been tested against measurement."], "values": {"unscreened_plasma_energy_of_free_electrons_eV": 9.83, "least_unscreened_plasma_energy_over_polarisations_eV": 9.37, "polarisation_of_plasmon_and_onset": "none, as they are those of the mean ε", "lowest_plasmon_eV": 15.41, "interband_onset_eV": null, "reflectance_percent": {"450 nm": 92, "550 nm": 92, "633 nm": 92, "650 nm": 92}, "permittivity_at_633_nm": {"ε1": -56, "ε2": 19}, "interband_ε2": {"0.5 eV": 240, "0.75 eV": 133, "1 eV": 95, "1.25 eV": 50, "1.5 eV": 32, "2 eV": 17, "3 eV": 4.8, "5 eV": 1.1}, "plasmonic_quality_−ε1/ε2_at_633_nm": 2.9, "colour_CIELAB": {"L*": 97, "a*": 0, "b*": 0, "C*": 0}, "sunlight_absorbed_by_an_opaque_piece_percent": 8, "daylight_through_a_10_nm_film_percent": 9, "width_of_hyperbolic_range_eV": 0.0, "absorption_of_a_small_sphere_in_water_um2_per_um3": {"400 to 700 nm": 2.2, "700 to 1350 nm": 0.59}, "mean_interband_ε2_from_800_to_2500_nm": 98}, "structure": {"cell": {"a": 9.033, "c": 2.854}, "sites": [["Mg", "1a", 0, 0, 0], ["Al", "2c", "1/3", "2/3", 0], ["Al", "3f", 0.5, 0, 0], ["Al", "6m", 0.1767, 0.3534, 0.5]], "relaxed_in": "r²SCAN", "starting_structure": "a calculated one from the Alexandria database"}, "ground_state": {"method": "r²SCAN", "program": "dft", "energy_above_hull_meV_per_atom": 80, "magnetic_order": "none"}, "notes_on_the_results": {"notes": ["The free electrons' plasma energy is 9.83 eV (10.0 across c and 9.4 along c). With the transitions between bands, the lowest plasmon lies at 15.41 eV, where the mean ε₁ rises through zero and ε₂, with the free electrons' part, is 0.04.", "The mean ε₂ of the transitions between bands is already over 1 at 0.3 eV, the lowest energy that is looked at, so no onset is given. A clear window, in which it stays under 1 just above the plasmon, is looked for only where the plasmon lies under 5 eV.", "The absorption of a small sphere of it in water has no strong, clear peak between 0.5 and 5 eV, but rises to 25 μm² per μm³ by 5 eV. The sphere's plasmon needs ε₁ near −3.5 and a small ε₂."]}, "run_times": {"this_property": ["r²SCAN single point with independent-particle optics (12 atoms, 375 k-points, 86 bands, k·p interpolation between the k-points): 1.7 min on 4 vCPUs (AMD EPYC)."]}}